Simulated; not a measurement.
{"formula": "Rb4Ge(P2Se6)2", "space_group": "Pca2_1", "property": "relaxed structure and ground state", "method": {"name": "MS2", "program": "VASP 6.6.1", "in_general": "The crystal is relaxed with density functional theory in VASP, a plane-wave PAW code, using MS2, a meta-GGA functional, with spin. DFT starts from a learned potential's guess (PET-MAD or PET-OMat) where that lies near the starting structure, and from the starting structure too where the guess goes far. A few collinear magnetic orders are tried wherever a moment survives, and the relaxation keeps the starting symmetry unless such an order lowers it. All this is at 0 K, for perfectly ordered crystals, without zero-point energy, spin–orbit coupling, a Hubbard U or long-range dispersion forces. VASP gives the energies, forces and stresses, and our own optimiser moves the atoms and the cell, with the stress corrected for the finite cutoff. In our tests, runs on one structure settled in states up to 0.17 eV per atom apart, and volumes were up to 8% too small."}, "structure": {"cell": {"a": 14.658, "b": 7.402, "c": 24.602}, "sites": [["Rb", "4a", 0.0352, 0.2029, 0], ["Rb", "4a", 0.1211, 0.3142, 0.4033], ["Rb", "4a", 0.1666, 0.7172, 0.1229], ["Rb", "4a", 0.1838, 0.6792, 0.7787], ["Ge", "4a", 0.078, 0.1589, 0.6959], ["P", "4a", 0.0422, 0.7543, 0.3081], ["P", "4a", 0.0969, 0.1878, 0.8417], ["P", "4a", 0.1018, 0.3611, 0.5663], ["P", "4a", 0.2022, 0.1401, 0.5813], ["Se", "4a", 0.0133, 0.7337, 0.02], ["Se", "4a", 0.0525, 0.962, 0.2398], ["Se", "4a", 0.0488, 0.4889, 0.2722], ["Se", "4a", 0.0571, 0.4428, 0.6523], ["Se", "4a", 0.0955, 0.9306, 0.8813], ["Se", "4a", 0.1111, 0.94, 0.6284], ["Se", "4a", 0.1369, 0.4174, 0.8896], ["Se", "4a", 0.1414, 0.8172, 0.3689], ["Se", "4a", 0.1925, 0.231, 0.1359], ["Se", "4a", 0.1722, 0.5889, 0.5315], ["Se", "4a", 0.1893, 0.1898, 0.7653], ["Se", "4a", 0.241, 0.025, 0.5053]], "relaxed_in": "MS2", "starting_structure": "a measured one from the Crystallography Open Database", "before_relaxation": {"space_group": "Pca2_1", "cell": {"a": 14.188, "b": 7.357, "c": 24.291}, "sites": [["Rb", "4a", 0.0294, 0.2111, 0], ["Rb", "4a", 0.1237, 0.3074, 0.3995], ["Rb", "4a", 0.1662, 0.6952, 0.1264], ["Rb", "4a", 0.1766, 0.6883, 0.7736], ["Ge", "4a", 0.08, 0.1574, 0.6939], ["P", "4a", 0.0488, 0.7488, 0.3057], ["P", "4a", 0.096, 0.1982, 0.841], ["P", "4a", 0.108, 0.3542, 0.5614], ["P", "4a", 0.2109, 0.1284, 0.5774], ["Se", "4a", 0.0144, 0.7388, 0.0187], ["Se", "4a", 0.0558, 0.9624, 0.2372], ["Se", "4a", 0.0603, 0.4869, 0.2678], ["Se", "4a", 0.0669, 0.4436, 0.649], ["Se", "4a", 0.0948, 0.941, 0.881], ["Se", "4a", 0.1139, 0.9334, 0.6271], ["Se", "4a", 0.1322, 0.4314, 0.8887], ["Se", "4a", 0.1488, 0.8162, 0.3677], ["Se", "4a", 0.1784, 0.2152, 0.1311], ["Se", "4a", 0.1843, 0.5721, 0.5247], ["Se", "4a", 0.1934, 0.1947, 0.7644], ["Se", "4a", 0.2451, 0.0124, 0.5003]]}}, "values": {"volume_Å3_per_atom": 31.78, "density_g_per_cm3": 3.7, "formation_energy_eV_per_atom": -0.592, "band_gap_eV": 1.85, "least_direct_gap_eV": 1.85, "magnetic_order": "none"}, "measured": ["The calculation began from the structure of COD 4119042 (Morris et al., Journal of the American Chemical Society, 2012, doi:10.1021/ja309386e)."], "notes_on_the_results": {"notes": ["Relaxed Rb₄Ge(P₂Se₆)₂: space group Pca2_1, 84 atoms in the primitive cell, 31.78 Å³ per atom, 3.70 g/cm³", "Neighbours: Rb1 and Rb2 have 9 Se at 3.48 to 4.28 Å [1 more Se at 4.39 to 4.48 Å]. Rb3 has 8 Se at 3.39 to 3.92 Å [1 more Se at 4.40 Å]. Rb4 has 8 Se at 3.39 to 4.17 Å [1 more Se at 4.30 Å]. Ge has 4 Se (3 at 2.37 and 1 at 2.38 Å) [GeSe₄ tetrahedron, angles 103 to 116°]. P1, P2, P3 and P4 have 3 Se at 2.13 to 2.32 Å and 1 P at 2.23 to 2.24 Å. Se1 and Se7 have 1 P at 2.15 Å and 4 Rb (3 at 3.39 to 3.64 and 1 at 3.97 to 4.28 Å). Se2 has 1 P at 2.28 Å, 1 Ge at 2.37 Å (P–Se–Ge 92°) and 1 Rb at 3.79 Å. Se3 has 1 P at 2.16 Å and 3 Rb (2 at 3.63 and 1 at 4.17 Å). Se4 has 1 P at 2.30 Å, 1 Ge at 2.38 Å (P–Se–Ge 98°) and 2 Rb at 3.56 and 4.02 Å. Se5, Se9, Se10 and Se12 have 1 P at 2.13 to 2.15 Å and 3 Rb at 3.39 to 4.07 Å. Se6 and Se11 have 1 P at 2.31 to 2.32 Å, 1 Ge at 2.37 Å (P–Se–Ge 92 to 100°) and 2 Rb at 3.64 to 3.96 Å. Se8 has 1 P at 2.14 Å and 4 Rb at 3.54 to 4.14 Å. The shortest Rb–P distance is 3.81 Å.", "DFT ends in this structure both from the starting structure and from a learned potential's guess.", "Formation energy: −0.592 eV per atom, from bcc Rb (space group Im-3m), Ge (space group Fd-3m), black P (space group Cmce; measured enthalpies usually start from red P or else from white P, which lies higher) and trigonal Se (space group P3_121).", "Magnetism: no moments survive from a start with parallel spins.", "Band gap (MS2): 1.85 eV, direct, at a point near k = (0, 0.07, 0). The conduction bands are as low at a point near k = (0, 0.2, 0), to within 0.01 eV. Here k is in the reciprocal axes of the conventional cell."]}, "run_times": {"this_calculation": ["The learned potential PET-MAD, first guess at the structure, which DFT may not use (84 atoms): 20 s on 4 vCPUs (AMD EPYC).", "VASP, MS2 single point (84 atoms, 4 k-points, spin-polarised, light settings): 99 min on 16 vCPUs (Intel Xeon).", "VASP, MS2 single point, 2 runs (84 atoms): 35 min (4 k-points, spin-polarised, light settings) and 84 min (8 k-points) on 32 vCPUs.", "The learned potential PET-OMat, finite-difference Hessian to precondition DFT's relaxation, 2 runs (84 atoms): 25 to 31 s each on 4 vCPUs (AMD EPYC).", "VASP, MS2 relaxation, 2 runs (84 atoms, 4 k-points): 1.7 h (5 steps) and 4.4 h (8 steps) on 32 vCPUs.", "VASP, MS2 single point with band energies (84 atoms, 6 k-points, bands at 68 k-points): 5.0 h on 32 vCPUs (AMD EPYC).", "Together these used 445 vCPU-hours."]}}